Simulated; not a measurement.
{"material": "amorphous Al₂SiO₅", "defect": "interstitial Ag", "method": "These results are calculated by density functional theory, in the hybrid HSE06 unless a key names another functional. The film is modelled by 6 periodic cells, with no surface, which were chosen from 8 for a low energy, a wide gap and few dangling bonds. First the learned potential PET-MAD-S 1.6 quenched them from the melt at about 70 K/ps, with springs to keep hot anions from pairing. r²SCAN then aged each by keeping whichever of over 100 local disturbances lowered it, and r²SCAN+rVV10 relaxed it to zero stress. Plain r²SCAN then relaxed its atoms once more. Each site is a random hollow of a cell. The film only relaxes about the defect, and isn't melted or annealed with it, so an impurity that was there during growth may be bonded otherwise. The search can move the defect by a bond or more, and to another place at each charge. Our plane-wave PAW DFT code relaxed each charge at fixed volume and spin, first in r²SCAN (500 eV) from distorted starts and from the neighbouring charges' structures, and then in HSE06 (450 eV) from the best of those, at the k-point (¼, ¼, ¼), with Γ too for the band edges. Spin–orbit coupling and zero-point motion are left out. Charged cells have Kumagai and Oba's correction, and vertical levels that of Gake et al., both in our own code, with the film's dielectric constants from perturbation theory in r²SCAN, at Γ in one to three of its cells.", "known_error": "In our tests, mostly on vacancies, H and main-group guests in oxides and nitrides, a site's thermodynamic level in HSE06 moved by 0.05 eV in VASP at the same structures (root mean square), by 0.2 in a cell four times as large, and by 0.2 with 60% more starts, which moved a mean of six sites by 0.1. Most hardly moved, and a few by 1 eV or more. Those starts moved HSE06's vertical levels by 0.4 eV, and formation energies in both HSE06 and r²SCAN by 0.2, apart from two sites in Si₃N₄. Where we compared them, HSE06's gaps of such cells lay from about 1.5 eV under measured ones (SiO₂ and AlN) to about 1 over (Nb₂O₅), so whether a level near an edge is in a real film's gap isn't settled.", "check_against_measurements": "In HSE06, eleven vertical levels in amorphous oxides were 0.9 eV from measured absorption, photoemission and detrapping energies (root mean square), which misses our bar of 0.6, though an absorption also has the attraction that these leave out. The error in a change was 1.2 eV, against 2.1 for predicting none. HSE06's thermodynamic levels in two silicate glasses failed against redox potentials in melts: under 80% of pairs were in order, and changes were worse than predicting none. A melt compensates each charge and these cells don't, and the errors follow the defect's charge, by about 1 eV for each unit.", "warnings": ["Some of these results are doubtful; see the notes after them."], "definitions": "A level is the Fermi level at which two relaxed charges are equal in energy, whatever barrier lies between them. A vertical level keeps the atoms of its first charge, and has no attraction between electron and hole. Each method's edges are its own highest filled and lowest empty levels of the same cell with nothing added. They can be tail states, and they and the film's own traps can lie on the miscoordinated atoms that a fast quench leaves. U is the level at which a charge gains an electron less that at which it loses one. It is given only at sites where every carrier is on or beside the defect, and the spin on the Ag changes in both steps with no bond between anions made or broken, so its mean needn't be the difference of the mean levels. A carrier counts as spread if under about half of it lies in a sphere of 15 atoms' volume. So small a cell can't hold a shallow, hydrogen-like state. A state with no unpaired electron is spin-restricted. Each method has its own state of each charge, which is the lowest that it found, except that one with a spread carrier has to be 0.7 eV lower to count, and one with a carrier trapped elsewhere 0.5 eV. Charges that weren't tried can be lower, as the film itself can trap further carriers. A bond is any contact within 0.45 Å of the covalent radii's sum that no third atom bridges at over 80°. Formation energies have the Fermi level at the method's own valence edge, and exchange atoms with fcc Ag. They leave out what the glass itself gained, where undoing the defect shows a gain. If the Ag held all the change, its formal valence would be the charge. An atom's spin or share is that in its Voronoi cell.", "charges_tried": ["+2", "+1", "0", "−1"], "charges_left_out_as_too_large_for_the_cell": ["+3"], "site": "2 of 6", "place_angstrom": [11.19, 9.63, 11.29], "the_host_cells_atoms_by_number_of_bonds_in_r2scan": {"Al": {"4": 16, "5": 11, "6": 1}, "O": {"2": 30, "3": 38, "4": 2}, "Si": {"4": 13, "5": 1}}, "structure_before_relaxing_made_from_the_r2scan_host": {"lattice_angstrom": [[11.079, -0.088, 0.298], [-0.092, 10.997, 0.283], [0.301, 0.283, 11.0]], "positions_angstrom": {"Al1": [8.32, 9.48, 2.45], "Al2": [10.05, 2.22, 4.57], "Al3": [3.9, 4.94, 5.6], "Al4": [10.62, 6.99, 7.63], "Al5": [1.14, 9.15, 8.44], "Al6": [11.02, 3.93, 8.86], "Al7": [6.73, 7.76, 1.26], "Al8": [3.5, 9.99, 9.4], "Al9": [7.45, 3.25, 11.13], "Al10": [9.58, 10.1, 8.43], "Al11": [2.56, 9.08, 6.22], "Al12": [9.04, 7.84, 9.87], "Al13": [9.25, 2.22, 7.67], "Al14": [9.83, 6.77, 1.88], "Al15": [8.51, 3.86, 2.86], "Al16": [9.54, 1.32, 1.43], "Al17": [9.08, 5.54, 4.96], "Al18": [2.67, 10.23, 3.21], "Al19": [0.98, 4.23, 3.86], "Al20": [1.66, 1.98, 1.41], "Al21": [7.14, 1.62, 5.82], "Al22": [6.53, 9.28, 9.59], "Al23": [8.64, 0.31, 10.36], "Al24": [6.57, 4.61, 5.22], "Al25": [4.54, 7.04, 9.1], "Al26": [0.09, 7.11, 4.33], "Al27": [6.05, 2.32, 2.96], "Al28": [8.04, 5.15, 8.1], "O29": [1.95, 9.27, 10.18], "O30": [0.46, 5.68, 8.0], "O31": [9.19, 2.15, 3.0], "O32": [6.58, 2.79, 4.61], "O33": [3.12, 4.11, 4.31], "O34": [7.68, 5.02, 3.88], "O35": [10.85, 0.31, 4.79], "O36": [7.87, 5.13, 6.3], "O37": [8.77, 2.04, 11.02], "O38": [8.8, 9.84, 4.04], "O39": [9.01, 0.75, 8.56], "O40": [4.33, 9.93, 3.52], "O41": [2.69, 5.3, 6.7], "O42": [7.09, 3.27, 1.89], "O43": [9.29, 3.86, 8.23], "O44": [2.78, 7.23, 0.8], "O45": [4.39, 2.6, 2.6], "O46": [6.68, 2.18, 7.42], "O47": [2.12, 1.47, 8.75], "O48": [9.19, 9.67, 6.52], "O49": [2.08, 0.93, 2.95], "O50": [10.76, 4.17, 10.54], "O51": [5.41, 6.93, 7.6], "O52": [6.47, 0.67, 2.85], "O53": [2.1, 10.29, 4.94], "O54": [2.97, 2.56, 10.99], "O55": [4.42, 0.45, 9.49], "O56": [5.19, 3.97, 6.36], "O57": [4.92, 6.14, 10.51], "O58": [1.19, 8.13, 6.9], "O59": [0.13, 1.49, 0.96], "O60": [1.9, 1.23, 6.1], "O61": [2.02, 9.55, 1.78], "O62": [4.74, 0.02, 0.97], "O63": [0.26, 10.78, 8.01], "O64": [2.81, 6.72, 8.91], "O65": [0.75, 2.51, 4.41], "O66": [9.88, 6.75, 10.98], "O67": [11.14, 8.75, 4.73], "O68": [10.19, 6.49, 6.04], "O69": [4.82, 8.81, 9.49], "O70": [8.16, 4.76, 10.61], "O71": [8.91, 10.67, 1.36], "O72": [9.78, 6.63, 3.64], "O73": [10.52, 8.4, 8.78], "O74": [4.28, 3.05, 8.61], "O75": [5.27, 7.12, 1.75], "O76": [6.09, 2.35, 10.58], "O77": [10.08, 4.07, 4.4], "O78": [3.99, 8.23, 5.79], "O79": [9.46, 4.86, 1.74], "O80": [6.57, 9.38, 2.09], "O81": [3.86, 5.07, 1.9], "O82": [1.8, 3.55, 2.3], "O83": [0.22, 7.73, 1.23], "O84": [6.73, 8.28, 5.76], "O85": [7.4, 9.39, 8.09], "O86": [1.94, 4.03, 8.9], "O87": [8.38, 7.82, 1.85], "O88": [5.28, 6.05, 5.12], "O89": [7.28, 7.98, 10.51], "O90": [6.83, 10.92, 5.97], "O91": [6.76, 10.86, 10.44], "O92": [8.91, 6.65, 8.48], "O93": [9.09, 9.67, 10.1], "O94": [6.51, 4.49, 8.61], "O95": [1.26, 5.91, 4.01], "O96": [2.74, 9.84, 7.84], "O97": [8.93, 1.95, 5.95], "O98": [11.11, 2.34, 7.89], "Si99": [5.34, 7.43, 6.08], "Si100": [1.15, 1.21, 7.51], "Si101": [1.43, 0.9, 4.54], "Si102": [9.64, 5.13, 11.1], "Si103": [5.55, 0.85, 10.54], "Si104": [7.43, 9.55, 6.48], "Si105": [10.03, 9.82, 5.03], "Si106": [1.62, 8.35, 0.8], "Si107": [2.1, 5.53, 8.14], "Si108": [5.66, 3.39, 7.85], "Si109": [2.92, 2.74, 9.41], "Si110": [3.39, 3.83, 2.73], "Si111": [5.46, 10.49, 2.56], "Si112": [4.12, 6.33, 0.95], "Ag113": [11.19, 9.63, 11.29]}}, "gap_in_hse06_ev": 5.74, "gap_in_r2scan_ev": 4.62, "levels": [{"charges": "+2/+1", "above_valence_edge_in_hse06_ev": 0.66, "below_conduction_edge_in_hse06_ev": 5.08, "above_valence_edge_in_r2scan_ev": -0.04, "notes_on_hse06": ["Here a carrier lies mainly on the film's atoms beyond the defect's first neighbours at charge +2, in a trap that the film has anyway or that the defect made."]}, {"charges": "+1/0", "above_valence_edge_in_hse06_ev": 4.54, "below_conduction_edge_in_hse06_ev": 1.21, "above_valence_edge_in_r2scan_ev": 3.63}, {"charges": "0/−1", "above_valence_edge_in_hse06_ev": 3.99, "below_conduction_edge_in_hse06_ev": 1.75, "above_valence_edge_in_r2scan_ev": 3.05}, {"charges": "+1/−1", "above_valence_edge_in_hse06_ev": 4.26, "below_conduction_edge_in_hse06_ev": 1.48, "above_valence_edge_in_r2scan_ev": 3.34}], "vertical_levels": [{"from_charge": "0", "to_charge": "+1", "above_valence_edge_in_hse06_ev": 2.34, "below_conduction_edge_in_hse06_ev": 3.4}, {"from_charge": "0", "to_charge": "−1", "above_valence_edge_in_hse06_ev": 5.56, "below_conduction_edge_in_hse06_ev": 0.19}, {"from_charge": "−1", "to_charge": "0", "above_valence_edge_in_hse06_ev": 2.16, "below_conduction_edge_in_hse06_ev": 3.58}], "u_by_charge_in_hse06_ev": {"0": -0.55}, "states_in_hse06": [{"charge": "+2", "unpaired_electrons": 1, "carriers": "some trapped elsewhere in the film", "lowest_of_the_charges_tried_at_fermi_levels": "below 0.66 eV", "formation_energy_in_r2scan_ev": -0.83, "correction_included_in_hse06_ev": 1.38, "bonds_of_the_added_Ag": "O at 2.25, O at 2.35 Å", "atoms_with_most_spin": [{"atom": "O95", "spin": 0.58, "from_the_added_atom_angstrom": 6.1, "bonds": "Al at 1.77, Al at 1.80 Å"}, {"atom": "O72", "spin": 0.41, "from_the_added_atom_angstrom": 5.4, "bonds": "Al at 1.81, Al at 1.91, Al at 1.95 Å"}], "unpaired_electrons_tried_in_either_method": [1], "starts": {"HSE06": 2, "r²SCAN": 13}, "largest_force_ev_per_angstrom": 0.046, "relaxed_positions_of_atoms_that_moved_over_0.15_angstrom": {"Al4": [10.29, 6.72, 7.84], "Al5": [1.05, 9.08, 7.86], "Al7": [6.9, 7.71, 1.38], "Al11": [2.78, 9.18, 6.0], "Al14": [10.03, 6.76, 1.97], "Al15": [8.38, 3.91, 2.8], "Al17": [9.21, 5.51, 5.06], "Al26": [0.24, 7.44, 4.8], "Al28": [7.94, 5.06, 8.24], "O29": [2.11, 9.26, 10.27], "O31": [9.23, 2.32, 3.03], "O33": [3.02, 4.42, 4.23], "O34": [7.82, 5.05, 3.99], "O38": [8.67, 10.16, 4.07], "O44": [3.17, 7.41, 0.94], "O45": [4.31, 2.66, 2.8], "O57": [5.06, 6.23, 10.44], "O58": [1.29, 8.19, 6.29], "O63": [0.22, 10.73, 7.83], "O67": [10.96, 8.94, 4.53], "O68": [10.08, 6.65, 6.16], "O69": [4.87, 8.79, 9.35], "O72": [10.15, 6.55, 3.76], "O73": [10.57, 8.28, 8.59], "O75": [5.61, 6.77, 1.83], "O77": [10.29, 4.12, 4.71], "O78": [4.18, 8.27, 5.7], "O81": [3.84, 4.97, 1.67], "O83": [0.48, 7.49, 1.15], "O85": [7.57, 9.37, 8.16], "O87": [8.57, 7.85, 2.05], "O89": [7.39, 8.11, 10.63], "O92": [8.76, 6.58, 8.68], "O93": [9.32, 9.7, 10.11], "O94": [6.42, 4.4, 8.7], "O95": [1.12, 6.09, 4.05], "O96": [2.71, 9.7, 7.74], "Si105": [9.95, 10.03, 4.99], "Si106": [1.82, 8.27, 0.82], "Si112": [4.36, 6.3, 0.94], "Ag113": [11.7, 10.8, 11.38]}}, {"charge": "+1", "unpaired_electrons": 0, "carriers": "on or beside the defect", "lowest_of_the_charges_tried_at_fermi_levels": "above 0.66 eV and below 4.26 eV", "formation_energy_in_r2scan_ev": -0.87, "correction_included_in_hse06_ev": 0.54, "bonds_of_the_added_Ag": "O at 2.23, O at 2.40 Å", "unpaired_electrons_tried_in_either_method": [0, 2], "starts": {"HSE06": 2, "r²SCAN": 14}, "largest_force_ev_per_angstrom": 0.009, "relaxed_positions_of_atoms_that_moved_over_0.15_angstrom": {"O44": [2.98, 7.31, 0.83], "O75": [5.45, 6.95, 1.77], "O77": [10.18, 4.11, 4.54], "O83": [0.32, 7.59, 1.19], "Ag113": [11.59, 10.81, 11.39]}}, {"charge": "0", "unpaired_electrons": 1, "carriers": "on or beside the defect", "formation_energy_in_r2scan_ev": 2.76, "bonds_of_the_added_Ag": "O at 2.43, O at 2.46, Al at 2.79 Å", "atoms_with_most_spin": [{"atom": "Al5", "spin": 0.3, "from_the_added_atom_angstrom": 2.8, "bonds": "O at 1.82, O at 1.83, O at 1.84, O at 1.87, Ag at 2.79 Å"}, {"atom": "Ag113", "spin": 0.3}, {"atom": "O29", "spin": 0.1, "from_the_added_atom_angstrom": 2.4, "bonds": "Si at 1.65, Al at 1.75, Ag at 2.43 Å"}], "unpaired_electrons_tried_in_either_method": [1], "starts": {"HSE06": 2, "r²SCAN": 16}, "largest_force_ev_per_angstrom": 0.038, "relaxed_positions_of_atoms_that_moved_over_0.15_angstrom": {"Al5": [0.91, 9.28, 8.37], "Al8": [3.52, 9.9, 9.59], "Al10": [9.41, 10.13, 8.34], "Al11": [2.55, 9.08, 6.4], "Al18": [2.83, 10.16, 3.49], "Al19": [1.36, 4.18, 3.83], "Al27": [6.21, 2.25, 2.99], "O29": [2.54, 9.19, 10.86], "O34": [7.57, 5.15, 3.85], "O40": [4.52, 10.11, 3.72], "O44": [2.79, 6.7, 1.2], "O45": [4.5, 2.33, 2.82], "O52": [6.7, 0.63, 2.71], "O53": [2.15, 10.33, 5.13], "O59": [0.2, 1.3, 0.92], "O60": [1.89, 1.39, 6.06], "O61": [2.23, 8.98, 2.47], "O63": [0.13, 10.86, 7.74], "O73": [10.31, 8.47, 8.59], "O75": [5.37, 6.98, 1.79], "O77": [9.76, 4.04, 4.41], "O81": [4.35, 4.68, 1.78], "O82": [2.03, 3.44, 2.24], "O83": [0.33, 7.63, 1.34], "O96": [2.63, 9.8, 8.06], "Si106": [1.88, 8.04, 1.21], "Si110": [3.62, 3.63, 2.69], "Si112": [4.28, 6.11, 1.02], "Ag113": [11.6, 10.45, 11.12]}}, {"charge": "−1", "unpaired_electrons": 0, "carriers": "on or beside the defect", "lowest_of_the_charges_tried_at_fermi_levels": "above 4.26 eV", "formation_energy_in_r2scan_ev": 5.81, "correction_included_in_hse06_ev": -0.14, "bonds_of_the_added_Ag": "O at 2.24, Al at 2.41, Al at 2.98 Å", "other_minima": [{"uncorrected_energy_over_this_in_hse06_ev": 0.05, "unpaired_electrons": 0}, {"uncorrected_energy_over_this_in_hse06_ev": 0.2, "unpaired_electrons": 0}], "unpaired_electrons_tried_in_either_method": [0], "starts": {"HSE06": 3, "r²SCAN": 24}, "largest_force_ev_per_angstrom": 0.032, "relaxed_positions_of_atoms_that_moved_over_0.15_angstrom": {"Al5": [1.03, 9.46, 9.22], "Al7": [6.86, 7.62, 1.3], "Al8": [3.62, 9.81, 9.45], "Al10": [9.76, 10.22, 8.3], "Al11": [2.38, 8.98, 6.36], "Al14": [9.95, 6.75, 1.99], "Al16": [9.39, 1.31, 1.45], "Al18": [2.69, 10.16, 3.38], "Al19": [0.83, 4.22, 3.76], "Al22": [6.71, 9.29, 9.59], "Al25": [4.69, 7.01, 9.09], "Al26": [0.23, 7.13, 4.64], "O29": [2.36, 8.99, 10.49], "O33": [3.38, 4.17, 4.23], "O38": [8.72, 9.96, 4.02], "O44": [3.09, 7.03, 1.18], "O45": [4.35, 2.34, 2.68], "O47": [2.23, 1.54, 8.53], "O52": [6.53, 0.61, 2.66], "O54": [2.84, 2.42, 10.95], "O57": [5.07, 6.11, 10.48], "O58": [1.11, 7.77, 6.31], "O59": [0.03, 1.47, 1.1], "O60": [2.03, 1.42, 5.95], "O61": [2.05, 9.27, 2.1], "O62": [4.71, -0.14, 0.91], "O63": [0.23, 10.98, 7.49], "O64": [2.98, 6.66, 8.87], "O67": [10.99, 8.77, 4.66], "O68": [10.13, 6.37, 6.13], "O69": [4.98, 8.74, 9.55], "O72": [9.93, 6.62, 3.74], "O73": [10.74, 8.46, 8.75], "O75": [5.62, 6.65, 1.85], "O78": [3.95, 8.31, 5.98], "O80": [6.51, 9.23, 2.1], "O81": [4.06, 4.65, 1.63], "O83": [0.45, 7.4, 1.23], "O84": [6.66, 8.37, 5.64], "O85": [6.98, 9.52, 7.93], "O90": [6.83, 11.04, 5.79], "O93": [8.85, 9.62, 9.73], "O96": [2.48, 9.6, 8.08], "O98": [11.2, 2.49, 7.82], "Si100": [1.2, 1.34, 7.32], "Si104": [7.3, 9.66, 6.4], "Si106": [1.88, 8.07, 1.05], "Si110": [3.47, 3.68, 2.72], "Si112": [4.38, 6.08, 1.0], "Ag113": [11.5, 11.09, 11.09]}}], "notes_on_the_results": {"warnings": ["HSE06 often shares a hole between two O in silica, as at five of our six sites of Al there, where spin resonance finds it on one."]}}